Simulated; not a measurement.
{"formula": "SrCdInGa2", "space_group": "I-4m2", "property": "orbital make-up of the electronic states", "method": {"name": "r²SCAN, with Löwdin's projections of the states", "program": "our DFT code", "known_error": "In our tests on 61 crystals, our DFT code and VASP agreed within 0.05 eV on a centre and 1 point on a share nine times in ten, but another choice of orbitals often changes a share by 10 to 60% of itself, and typically moves a centre by 0.1 eV, or by 0.3 for an early metal's d and 0.7 for a metal's p."}, "notes": ["Our DFT code projects the states on free atoms' orbitals, made orthogonal by Löwdin's method, and our own script averages over energy, so counts and shares are approximate.", "A shell's centre is the mean energy of the middle 80% of its filled states, over all its element's atoms, and its marks are the means around their 10% and 90% points. Its count includes its share of the bonds, so a formally empty shell has one too.", "In our tests against measurement (in arXiv:1505.05245 and arXiv:2007.11150), r²SCAN put the d states of Zn and Cd 1.6 to 3.2 eV too high.", "Energies are from the Fermi level, and states are counted down to −17 eV. A shell may have gaps between its marks, so its centre is a mean and needn't be a level. Weight in a distant band can pull a mark far out, and the centre too.", "Densities of states are of both spins, and are converged to about 5%, except beside narrow peaks and in dips. Those at the Fermi level are averaged over about 0.1 eV, so beside a steep edge they take in its tail.", "The rest of the states lies in shells that aren't named, such as most elements' outer s, or in no orbital, as between the atoms. Most metals' empty p shells aren't projected on, so their neighbours' counts and shares take in part of that weight.", "The empty d shell of Sr is projected on for the shares, and not for the counts.", "The d shell of Sr is wide enough to take in part of the neighbours' states, so its weight at the Fermi level can be too high.", "These states are calculated without spin–orbit coupling, which would split In 5p."], "values": {"filled_shells": {"Cd 4d": {"electrons_per_atom": 9.9, "centre_eV": -9.38, "lower_mark_eV": -9.6, "upper_mark_eV": -9.1}, "In 5s": {"electrons_per_atom": 1.1, "centre_eV": -6.1, "lower_mark_eV": -9.4, "upper_mark_eV": -2.4}, "In 5p": {"electrons_per_atom": 2.4, "centre_eV": -3.44, "lower_mark_eV": -8.0, "upper_mark_eV": -0.9}, "Ga 4s": {"electrons_per_atom": 1.2, "centre_eV": -6.7, "lower_mark_eV": -9.5, "upper_mark_eV": -2.6}, "Ga 4p": {"electrons_per_atom": 2.8, "centre_eV": -2.7, "lower_mark_eV": -6.8, "upper_mark_eV": -0.7}}, "states_at_the_fermi_level_per_eV_per_atom": 0.23, "mean_states_per_eV_per_atom_in_ranges_from_the_fermi_level": {"−1.5 to 0 eV": 0.38, "−0.3 to 0 eV": 0.25, "0 to 0.3 eV": 0.22, "0 to 1.5 eV": 0.32}, "shares_at_the_fermi_level_percent": {"Ga 4p": 45, "Sr 4d": 24, "In 5p": 12, "In 5s": 4, "Ga 4s": 4, "Cd 4d": 1, "the rest": 10}, "states_at_the_fermi_level_per_eV_per_atom_of_its_element": {"Sr 4d": 0.27, "Cd 4d": 0.011, "In 5s": 0.048, "In 5p": 0.14, "Ga 4s": 0.023, "Ga 4p": 0.26}}, "structure": {"cell": {"a": 4.531, "c": 11.57}, "sites": [["Sr", "2a", 0, 0, 0], ["Cd", "2c", 0, 0.5, 0.25], ["In", "2d", 0, 0.5, 0.75], ["Ga", "4e", 0, 0, 0.3926]], "relaxed_in": "r²SCAN", "starting_structure": "a calculated one from the Alexandria database"}, "ground_state": {"method": "r²SCAN", "program": "our DFT code", "energy_above_hull_meV_per_atom": 0, "magnetic_order": "none"}, "notes_on_the_results": {"notes": ["Within 1.5 eV of the Fermi level the density of states, per eV and atom and averaged over about 0.1 eV, is highest (0.60) at the lower end of that range. Within 1.5 eV of the Fermi level it is lowest (0.19) at +0.35 eV."]}, "run_times": {"this_property": ["Our DFT code, r²SCAN single point with density of states, 2 runs (5 atoms, 9×9×9 k-mesh, 16×16×16 k-mesh for the density of states): 32 to 33 s each on 16 vCPUs (Intel Xeon).", "Of these, the runs added for the analysis of the shells (methods run: r²SCAN) used 8.5 vCPU-minutes.", "Of these, the runs added for the analysis of the Fermi level (methods run: r²SCAN) used 8.8 vCPU-minutes.", "A calculation may also rest on runs that weren't added for it."]}}